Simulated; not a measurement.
{"formula": "Cu3Au", "space_group": "Pm-3m", "property": "Bader charges", "method": {"name": "r²SCAN, with Bader's analysis of the density", "program": "our DFT code", "known_error": "In our tests on over 100 crystals, our DFT code's and VASP's mean charges of an element differed by 0.01 e in the median, and by about 0.3 e at most, in perchlorates, where our DFT code's match a calculation with all the electrons."}, "notes": ["A Bader charge is not an oxidation state: in a salt it's usually smaller, and in an alloy it also counts how the atoms share the space.", "Our own script averages the atoms' charges, and gives any maximum of the density on a bond between two like atoms of a non-metal or metalloid to those atoms.", "Electrons between the atoms, as in an electride, count as an atom's unless the density has a maximum there.", "The values leave out spin–orbit coupling."], "structure": {"cell": {"a": 3.734}, "sites": [["Cu", "3c", 0, 0.5, 0.5], ["Au", "1a", 0, 0, 0]], "relaxed_in": "r²SCAN", "starting_structure": "a measured one from the Crystallography Open Database"}, "values": {"mean_charges_e": {"Cu": 0.19, "Au": -0.58}, "mean_basin_volumes_Å3": {"Cu": 11.3, "Au": 18.1}}, "ground_state": {"method": "r²SCAN", "program": "our DFT code", "energy_above_hull_meV_per_atom": 0, "magnetic_order": "none"}, "run_times": {"this_property": ["Our DFT code, r²SCAN single point with Bader charges (4 atoms, 4,394 k-points): 16 s on 4 vCPUs (Intel Xeon)."]}}